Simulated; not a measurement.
{"formula": "C6H6CuN2O4", "space_group": "C2/c", "property": "relaxed structure and formation energy", "method": {"name": "r²SCAN+rVV10", "program": "dft", "known_error": "On molecular and organic crystals with hydrogen in our tests, none with a Hubbard U, it put 14 formation energies 0.1 eV per atom below their measured enthalpies, and made volumes 5% too small, on average. Its competing phases and elements may have used one too. Put on one zero, their energies agreed within 0.13 meV per atom in nine of ten, but about one magnetic run in fifty ended in another state."}, "notes": ["The hull is built from a list of measured and predicted phases of these elements, in the same method. Most of those were relaxed by a learned potential and then loosely by DFT, which in a few left the potential's cell as it was.", "In our tests the cohesive energies of 22 transition metals missed by 0.4 eV per atom on average, and a compound carries its elements' errors in proportion.", "The formation energy leaves out zero-point energy, which matters with so much hydrogen.", "An organic compound can lie far above the hull and still keep, since its bonds change only over high barriers.", "The groups are judged by their atoms' distances, and leave out bonds to metals.", "A label such as C1 counts that element's sites, in the structure's order.", "The formation energy is relative to fcc Cu, graphite, O₂ molecules, N₂ molecules and H₂ molecules.", "Another structure of this formula may hold other molecules, as an isomer does, and then isn't a form of the same compound.", "r²SCAN binds monovalent Cu in oxides too weakly against divalent Cu and the metal, by about 0.1 eV for each Cu atom in our test against measurement. So it makes Cu₂O unstable against CuO and Cu, though the real one is stable.", "Its gap is called direct or indirect in the zone of the magnetic cell, which is twice as large as the crystal's primitive cell and folds its bands.", "Without a U, the gap in r²SCAN+rVV10 of a compound with moments on an open d shell can be several times too narrow.", "r²SCAN+rVV10 can choose the wrong magnetic order, or give one to a crystal that really has none."], "caution": "Some of these results are doubtful; see the notes after them.", "values": {"formation_energy_eV_per_atom": -0.403, "energy_above_hull_meV_per_atom": 255, "cohesive_energy_eV_per_atom": 4.9, "band_gap_eV": 1.58, "gap_is_direct": true, "least_direct_gap_eV": 1.58, "density_g_per_cm3": 2.15, "volume_Å3_per_atom": 9.48, "magnetic_order": "antiferromagnetic", "kind_of_order_is_decided_in_this_method": true, "net_moment_μB_per_formula_unit": 0.0, "covalent_groups_of_non_metals_per_formula_unit": {"C4H4N2": 1, "CHO2": 2}, "dimensions_of_bonding": 3, "is_polar": false, "nearest_neighbours_Å": {"C–H": 1.08, "C–O": 1.24, "C–N": 1.33, "Cu–O": 1.97}, "neighbours": {"Cu": "4 O (2 at 1.97 and 2 at 2.33 Å) and 2 N at 2.02 Å [CuO₄N₂ octahedron, uneven bonds]", "C1 and C2": "1 H at 1.08 Å, 1 N at 1.33 to 1.34 Å and 1 C at 1.39 Å (N–C–C 121°)", "C3": "1 H at 1.10 Å and 2 O at 1.24 and 1.28 Å (O–C–O 124°)", "O1": "1 C at 1.24 Å and 1 Cu at 2.33 Å (C–O–Cu 117°)", "O2": "1 C at 1.28 Å and 1 Cu at 1.97 Å (C–O–Cu 126°)", "N": "2 C at 1.33 and 1.34 Å (118° apart) and 1 Cu at 2.02 Å", "H1, H2 and H3": "1 C at 1.08 to 1.10 Å"}, "lowest_mixture_of_other_formulas": [{"formula": "NH4HCO3", "space_group": "Pccn", "share_of_atoms": 0.526, "formation_energy_eV_per_atom": -0.965, "structure_is_from": "the Materials Project"}, {"formula": "C3H3O3N3", "space_group": "C2/c", "share_of_atoms": 0.21, "formation_energy_eV_per_atom": -0.711, "structure_is_from": "the Materials Project"}, {"formula": "C", "share_of_atoms": 0.21}, {"formula": "Cu", "share_of_atoms": 0.053}], "energy_above_that_mixture_meV_per_atom": 255}, "measured": ["Measured at 295 K: a = 11.580 Å, b = 7.676 Å, c = 8.559 Å and β = 90.24° (Manson et al., Dalton Transactions, 2003; COD 7012924). The relaxed volume is 5.3% smaller. In the measured cell, the relaxed fractional coordinates put every atom but H within 0.15 Å of its measured place, and every H within 0.33 Å. A measured place of H is often rough, above all where it was found with X-rays, which hardly see H and put it too near the atom that it is bonded to.", "Measured: volume 10.01 Å³/atom (295 K, diffraction).", "Measured: volume 10.12 Å³/atom (295 K, diffraction)."], "structure": {"cell": {"a": 11.298, "b": 7.539, "c": 8.48, "beta": 94.38}, "sites": [["Cu", "4c", 0.25, 0.25, 0], ["C", "8f", 0.0012, 0.1749, 0.4744], ["C", "8f", 0.1038, 0.0744, 0.4708], ["C", "8f", 0.1631, 0.4703, 0.2478], ["O", "8f", 0.1427, 0.4875, 0.885], ["O", "8f", 0.2201, 0.3311, 0.2141], ["N", "8f", 0.102, 0.1002, 0.9965], ["H", "8f", 0.0031, 0.3166, 0.4551], ["H", "8f", 0.1308, 0.4441, 0.6484], ["H", "8f", 0.1873, 0.1351, 0.4471]], "relaxed_in": "r²SCAN+rVV10", "before_relaxation": {"source": "a measured one from the Crystallography Open Database", "space_group": "C2/c", "cell": {"a": 11.58, "b": 7.676, "c": 8.559, "beta": 90.24}, "sites": [["Cu", "4c", 0.25, 0.25, 0], ["C", "8f", 0.0024, 0.1732, 0.4893], ["C", "8f", 0.1029, 0.0755, 0.4881], ["C", "8f", 0.1652, 0.4676, 0.2531], ["O", "8f", 0.1482, 0.4884, 0.8896], ["O", "8f", 0.2117, 0.3272, 0.2111], ["N", "8f", 0.1011, 0.0978, 0.9983], ["H", "8f", 0.0071, 0.2938, 0.4812], ["H", "8f", 0.1417, 0.4558, 0.675], ["H", "8f", 0.1736, 0.1323, 0.4801]]}}, "notes_on_the_results": {"notes": ["DFT reaches this structure both by itself and after a learned potential has taken the relaxation's first steps. No distortion of lower symmetry was looked for, except any that an order of spins or orbitals brings, so the crystal may be unstable against one.", "Its volume ends 5% smaller than in the measured structure from which it began.", "Another structure of this formula, a measured one (COD 4308564) in space group C2/c too but with its atoms arranged differently, lies 10 meV per atom below the crystal. That structure has a formation energy of −0.413 eV per atom and 9.7 Å³ per atom, and is listed with 38 atoms in its primitive cell. On its own mesh of k-points, that structure's gap is 1.6 eV in r²SCAN+rVV10 (a full calculation may find another magnetic order, and a gap that differs by about 1 eV)."]}, "run_times": {"relaxation_and_ground_state": ["The learned potential PET-MAD, first guess at the structure, which DFT may not use (38 atoms): 25 s on 4 vCPUs (AMD EPYC).", "r²SCAN+rVV10 single point, 15 runs (spin-polarised): from 8 s (38 atoms, 24 k-points, light settings) to 31 s (76 atoms, 60 k-points) on 16 vCPUs (AMD EPYC), summing to 3.8 min.", "r²SCAN+rVV10 single point (38 atoms, 18 k-points, light settings): 10 s on 4 vCPUs (AMD EPYC).", "r²SCAN+rVV10 relaxation, 3 runs (38 atoms, spin-polarised): from 14 s (30 k-points, 2 steps) to 47 s (30 k-points, 13 steps) on 16 vCPUs (AMD EPYC), summing to 87 s.", "r²SCAN+rVV10 single point with band energies, 2 runs (76 atoms, 60 k-points, spin-polarised): 48 s (bands at 21 k-points) and 94 s (bands at 60 k-points) on 16 vCPUs (AMD EPYC).", "Together these used 2.1 vCPU-hours."]}}